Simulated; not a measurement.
{"series": "Selective deposition: Ru(EtCp)₂ [bis(ethylcyclopentadienyl)ruthenium], after BuPO₃H₂ [butylphosphonic acid], on two surfaces. The first is bare Ru(0001), and the second is each member in turn", "what_changes": "the second surface", "about": "These values are gathered from the members' own records, and the series may have further members that aren't given here. A pair of members is compared in the methods that have both. The methods disagree on it if two put it in opposite orders, each by more than any stated margin, and it's otherwise too close to tell if one is within that margin. Signs are counted likewise. A percentage is null where the mean size is within the margin. Agreement between methods doesn't show that they're right.", "quantities": [{"quantity": "the inhibitor's binding energy on the first clean surface less that on the second, in eV, which is negative where the first binds it more strongly", "methods_and_checks": ["Plane-wave PAW DFT, on periodic slabs. Learned potentials quenched any glass and proposed the poses and paths, and r²SCAN+rVV10 refined the lowest, so it gives the structures, bond lengths and charges. The other functionals' energies are single points on those structures, with hybrids only where the slab has a gap. A lower pose or path may exist, and only a few sorts of first reaction were searched. This method's transition states missed our check against measurements: r²SCAN+rVV10 put 18 of 19, mostly of small molecules on silicon and metals, lower against the gas than experiments do, and was off by 0.38 eV on average (76% of their mean size, or 3.7 decades in a rate at 250 °C), and rev-vdW-DF2 by 0.30 eV (59%). A second check judged r²SCAN+rVV10's mean errors by pass marks that we fixed beforehand. Its measurements are mostly of small molecules, and its desorptions mostly of weakly bound ones, near 200 K. The 55 free-energy barriers to desorption from metals were 22% off, mostly too high, which passes, but is no better than guessing one value for all (rev-vdW-DF2 was 30% off, mostly too low, and misses). Without Au and Ag r²SCAN+rVV10's error is 32%, which would miss. The 31 on bare oxides and graphite were 18% off, which passes (rev-vdW-DF2 was 29% off, and misses). The 20 prefactors of desorption were 1.5 decades off, mostly too high, which only just passes, but is no better than guessing one value for all. The 16 free-energy barriers to a first reaction on metals were 26% off, mostly too low, which misses (rev-vdW-DF2 was 26% off, mostly too low, and misses). The 14 free-energy barriers to a layer's decomposition on metals were 51% off, mostly too high, which misses, and is no better than guessing one value for all (rev-vdW-DF2 was 50% off, and misses). The worst was four times too high, in a perfect layer that left its fragments no free site, and 3 more layers gave no value. The 10 chances that a precursor reacts at a collision were 4.2 decades off, too high in 8, which misses, and is no better than guessing one value for all (rev-vdW-DF2 was 4.0 decades off, too high in 8, and misses). About half of those references are our estimates from the dose that saturates a face, whereas the calculation is for its best site. The 12 chances that H₂ or CH₄ reacts at a collision with a metal were 1.6 decades off, too high in 12, which passes (rev-vdW-DF2 was 1.0 decades off, too high in 10, and passes). The 43 full layers' densities were 27% off, which misses. On metals the outcome was right for 42 of 43 molecules that react on heating, and 18 of 27 that leave whole, which misses. Another 5 of its slowest cases hadn't ended. No rate was checked for a precursor of Mo, Ru or Hf, on a native oxide, or for any precursor on a layer. These are calculated steps on ideal slabs, and no forecast of whether or where a film grows, even where the methods agree. A rule that we built on such steps called 22 of 50 published cases of selective deposition rightly (44%), where always saying “no selectivity” gets 25."], "members": [{"member": "amorphous Al₂O₃ with 7.2 OH per nm²", "r²SCAN+rVV10": 0.83, "rev-vdW-DF2": 0.94, "optB88-vdW": 1.04}]}]}